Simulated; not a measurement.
{"formula": "GdAl3", "space_group": "R-3m", "property": "surface energy and work function", "of": {"face": "(0 1 -1 2)", "terminations": ["Al, with Gd at 0.15 Å beneath it as cut", "2 Al, with GdAl at 0.15 Å beneath it as cut"]}, "method": {"name": "r²SCAN on a slab", "program": "dft", "known_error": "In our r²SCAN tests on four faces of Fe and Ni, work functions were 0.25 to 1.0 eV too low, and Fe's mean surface energy matched measurement; other magnets' are untested."}, "notes": ["The slab was started in the crystal's magnetic order, and no other was tried at the face.", "The surface stress is rough: in our test on one face of a metal, it went from 0.8 to 1.9 N/m with the mesh and the thickness.", "The moments are sizes, for each element's outermost atoms, however deep those lie. Each is within a sphere whose radius is about 0.4 of its atom's shortest bond, so a change in that bond at the face changes the value by that alone.", "The cut breaks 20.4 Gd–Al (3.03 to 3.12 Å) and 16.3 Al–Al (2.71 to 3.11 Å) bonds per nm², for the two new faces together.", "The slab's two sides differ, so its energy and stress are their means, and any pair of numbers is in the order of the terminations.", "The slab is bare and stoichiometric. A learned potential (PET-OMat, with Tb for Gd) chose its cut and starting positions, from which r²SCAN relaxed it, with its middle held. A reconstruction may have been missed, and no other thickness was tried.", "The remaining notes are on the crystal's structure and ground state.", "r²SCAN can choose the wrong magnetic order in a metal."], "caution": "The crystal's structure or ground state is in some doubt; see the notes after the results.", "values": {"mean_surface_energy_J_per_m2": 1.26, "work_function_eV": [3.78, 4.12], "mean_tensile_surface_stress_averaged_over_directions_N_per_m": 1.2, "outer_atoms_move_out_from_slab_middle_A": [{"Al": 0.07}, {"Al": 0.04}], "moment_within_spheres_of_topmost_atoms_μB": [{"Gd": 7.16}, {"Gd": 7.2}], "their_moment_within_spheres_in_the_crystal_μB": [{"Gd": 7.14}, {"Gd": 7.17}]}, "structure": {"cell": {"a": 6.22, "c": 21.08}, "sites": [["Gd", "3a", 0, 0, 0], ["Gd", "6c", 0, 0, 0.2173], ["Al", "9e", 0.5, 0, 0], ["Al", "18h", 0.1451, 0.8549, 0.5566]], "relaxed_in": "r²SCAN", "starting_structure": "a calculated one from the Open Quantum Materials Database", "slab": {"atoms": 72, "thickness_A": 14.4, "surface_cell": {"a": 7.89, "b": 12.44, "gamma": 90.0}}}, "ground_state": {"method": "r²SCAN", "program": "dft", "energy_above_hull_meV_per_atom": 11, "magnetic_order": "antiferromagnetic"}, "notes_on_the_results": {"notes": ["The remaining notes are on the crystal's structure and ground state.", "The crystal lies 11 meV per atom above another structure of this formula, one from the Materials Project in space group P6_3/mmc."]}, "run_times": {"this_property": ["The learned potential PET-OMat, first guess at the structure, which DFT may not use (24 atoms): 7 s on 4 vCPUs (AMD EPYC).", "The learned potential PET-OMat, screening and relaxations of candidate slabs, 4 runs: from 66 s (at most 96 atoms, 1 face) to 3.4 min (at most 96 atoms, 9 faces) on 16 vCPUs (AMD EPYC), summing to 7.9 min.", "r²SCAN relaxation in a fixed cell, 4 runs (spin-polarised, cell with vacuum): from 50 s (24 atoms, 36 k-points, 4 steps) to 2.7 min (72 atoms, 15 k-points, 5 steps) on 16 vCPUs (AMD EPYC), summing to 6.6 min.", "r²SCAN single point, 8 runs (spin-polarised): from 58 s (24 atoms, 567 k-points) to 3.9 min (72 atoms, 35 k-points, cell with vacuum) on 16 vCPUs (AMD EPYC), summing to 14 min.", "Together these used 7.7 vCPU-hours.", "These runs were for 4 cuts of its faces together."]}}